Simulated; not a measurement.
{"material": "Al(111) on B-ended ReB₂(0001) (rhenium diboride structure)", "family": "metal films on borides", "design": {"metal": "Al(111)", "substrate": "ReB2(0001):B"}, "interface": "Al(111) on B-ended ReB₂(0001) (rhenium diboride structure)", "metal_structure": "fcc", "model": "A clean film on a clean face, at 0 K. It is strained to a common cell with at least six of its atoms to a layer, and never to a smaller one or a multiple of that, even where the two lattices match, so it usually meets the face at many different sites. The work of adhesion is the work to part them, or twice the metal's surface energy if that is less. The contact angle follows from it by the Young–Dupré equation.", "method": "r²SCAN+rVV10 with PAW at 450 eV, in the DFT code. The learned potential PET-MAD searched for the face's reconstruction and the film's placing, and DFT relaxed the lowest that it found, with the ceramic's lower half held and the film's outer layers rigid. There is no dipole correction. The metal's surface energy is for the film's own strain, by r²SCAN+rVV10, with its own PAW datasets and a smooth cutoff centred on 300 eV. The crystal was strained in the plane as the film is, and its planes' spacing was relaxed. A slab of eight such planes, with one cell in the plane and so no room to reconstruct, was relaxed, and counted from that crystal. With no strain that method gives 1.06 J/m², against 1.03 at 450 eV in the DFT code. Each material's crystal, the ceramic's surface energy and an insulator's band edges were calculated once beforehand, and aren't among this design's timed runs. The crystals and edges are from the DFT code, and a surface energy whose method isn't given above is from the DFT code.", "check_against_measurements": {"summary": "The work of adhesion was compared with published wetting, mostly read at second hand (Samsonov 1973, Passerone 2006 and 2007, and others). Nearly all is of liquid drops, whose works were divided by 0.78, the median ratio of the liquids' measured tensions to the calculated surface energies. On 18 pairs, changes were 1.21 J/m² off, against 1.36 for predicting none. All 18 were calculated to wet fully, though 13 were measured at over 90°, perhaps on oxidised faces. Each value is then twice the metal's surface energy, whatever the substrate. With one disputed pair, Cu on TiB₂, the method is no better than predicting no change. The height is unchecked. Those pairs are all on TiB₂, ZrB₂ and HfB₂, so the other borides are unchecked, as are films of Sb, Bi and compounds.", "properties": {"work of adhesion": {"bar": "missed, with an error in a change of 1.21 J/m² where at most 0.45 was allowed, and 55% of signs right where 80% were needed", "least_change_taken_as_resolved": "1.3 J/m²"}}}, "warnings": ["This face's ending names its highest atoms, or an ionic crystal's highest cation, which needn't make up its whole outer plane."], "caution": "Some of these results are doubtful; see the notes after them.", "work_of_adhesion_J_per_m2": 2.08, "work_to_part_J_per_m2": 2.08, "work_to_part_before_sides_relax_J_per_m2": 2.26, "work_to_part_by_PET_MAD_J_per_m2": 1.56, "given_back_as_sides_relax_J_per_m2": {"film": 0.04, "ceramic": 0.14}, "contact_angle_degrees": 32, "metal_surface_energy_J_per_m2": 1.13, "ceramic_surface_energy_mean_of_both_faces_J_per_m2": 4.27, "first_layer_above_highest_ceramic_atom_angstrom": 1.71, "first_layer_to_nearest_ceramic_atom": {"Al–Re": {"least_angstrom": 3.51, "mean_angstrom": 3.87, "film_atoms": 7, "film_atoms_near_the_least": 1, "near_means_within_angstrom": 0.35}, "Al–B": {"least_angstrom": 2.21, "mean_angstrom": 2.25, "film_atoms": 7, "film_atoms_near_the_least": 7, "near_means_within_angstrom": 0.35}}, "in_the_top_angstrom_of_a_cell_of_the_bare_face": "2 B", "area_angstrom2": 50.9, "film_principal_strains": [0.0271, 0.0271], "angle_as_laid_between_film_shortest_in_plane_bond_and_face_shortest_repeat_degrees": 21.8, "k_mesh": [4, 4, 1], "crystals": ["ReB₂ is indexed in P63/mmc, with a = 2.897 Å, c = 7.457 Å, as DFT relaxed it. It started from the Crystallography Open Database's entry 2310090, which PET-MAD relaxed first."], "structure_relaxed_by_PET_MAD": {"cell_angstrom": [[1.449, -7.527, 0.0], [7.243, -2.509, 0.0], [0.0, 0.0, 32.597]], "elements": ["Re", "Re", "Re", "Re", "Re", "Re", "Re", "B", "B", "B", "B", "B", "B", "B", "B", "B", "B", "B", "B", "B", "B", "Re", "Re", "Re", "Re", "Re", "Re", "Re", "B", "B", "B", "B", "B", "B", "B", "B", "B", "B", "B", "B", "B", "B", "Re", "Re", "Re", "Re", "Re", "Re", "Re", "B", "B", "B", "B", "B", "B", "B", "B", "B", "B", "B", "B", "B", "B", "Re", "Re", "Re", "Re", "Re", "Re", "Re", "B", "B", "B", "B", "B", "B", "B", "B", "B", "B", "B", "B", "B", "B", "Al", "Al", "Al", "Al", "Al", "Al", "Al", "Al", "Al", "Al", "Al", "Al", "Al", "Al", "Al", "Al", "Al", "Al", "Al", "Al", "Al", "Al", "Al", "Al", "Al", "Al", "Al", "Al"], "positions_angstrom": [[5.794, -6.691, 5.5], [2.897, -6.691, 5.5], [4.346, -4.182, 5.5], [1.448, -4.182, 5.5], [2.897, -1.673, 5.5], [7.243, -4.182, 5.5], [7.243, -9.2, 5.5], [4.346, -5.854, 6.897], [1.449, -5.854, 6.897], [2.897, -3.345, 6.897], [7.243, -5.854, 6.897], [1.449, -0.836, 6.897], [5.794, -3.345, 6.897], [5.794, -8.364, 6.897], [5.794, -6.691, 7.626], [2.897, -6.691, 7.626], [4.346, -4.182, 7.626], [1.448, -4.182, 7.626], [2.897, -1.673, 7.626], [7.243, -4.182, 7.626], [7.243, -9.2, 7.626], [4.346, -5.854, 9.138], [1.449, -5.854, 9.138], [2.897, -3.345, 9.138], [7.243, -5.854, 9.138], [1.449, -0.836, 9.138], [5.794, -3.345, 9.138], [5.794, -8.364, 9.138], [5.794, -6.691, 10.646], [2.897, -6.691, 10.646], [4.346, -4.182, 10.646], [1.449, -4.182, 10.646], [2.897, -1.673, 10.646], [7.243, -4.182, 10.646], [7.243, -9.2, 10.646], [4.346, -5.854, 11.371], [1.449, -5.854, 11.371], [2.897, -3.345, 11.371], [7.243, -5.854, 11.371], [1.449, -0.836, 11.371], [5.794, -3.345, 11.371], [5.794, -8.364, 11.371], [5.795, -6.692, 12.888], [2.899, -6.692, 12.888], [4.347, -4.182, 12.888], [1.449, -4.182, 12.887], [2.898, -1.673, 12.891], [7.244, -4.182, 12.889], [7.243, -9.201, 12.888], [4.346, -5.855, 14.386], [1.448, -5.856, 14.382], [2.896, -3.347, 14.389], [7.241, -5.856, 14.386], [1.448, -0.838, 14.39], [5.795, -3.348, 14.386], [5.794, -8.365, 14.389], [5.792, -6.689, 15.099], [2.894, -6.689, 15.103], [4.349, -4.184, 15.098], [1.446, -4.187, 15.102], [2.897, -1.675, 15.112], [7.24, -4.187, 15.099], [7.247, -9.201, 15.103], [4.335, -5.858, 16.595], [1.449, -5.855, 16.579], [2.891, -3.355, 16.598], [7.25, -5.864, 16.595], [1.443, -0.829, 16.599], [5.797, -3.336, 16.596], [5.804, -8.364, 16.599], [4.352, -7.535, 18.271], [1.452, -7.536, 18.361], [2.898, -5.018, 18.363], [7.238, -7.535, 18.363], [1.449, -2.507, 18.271], [5.794, -5.023, 18.469], [4.34, -2.517, 18.272], [2.905, -6.696, 18.318], [7.239, -9.212, 18.316], [1.444, -4.18, 18.316], [5.802, -6.685, 18.197], [7.232, -4.185, 18.198], [4.35, -4.197, 18.196], [2.897, -1.677, 18.323], [10.138, -15.898, 20.038], [8.32, -11.311, 20.329], [7.785, -14.102, 20.325], [5.96, -9.449, 20.372], [12.876, -14.752, 20.324], [10.995, -10.2, 20.37], [10.578, -12.99, 20.367], [11.157, -14.61, 22.484], [9.298, -9.892, 22.486], [8.9, -12.815, 22.539], [8.513, -15.658, 22.49], [6.645, -10.988, 22.541], [13.432, -16.36, 22.54], [11.587, -11.715, 22.591], [12.209, -13.263, 24.793], [11.795, -16.131, 24.793], [9.932, -11.471, 24.793], [9.519, -14.338, 24.793], [7.656, -9.679, 24.793], [7.242, -12.546, 24.793], [5.38, -7.886, 24.793], [10.14, -15.892, 27.097], [8.277, -11.232, 27.097], [7.863, -14.1, 27.097], [6.001, -9.44, 27.097], [12.83, -14.816, 27.097], [10.967, -10.157, 27.097], [10.553, -13.024, 27.097]]}, "structure_relaxed_by_DFT": {"cell_angstrom": [[1.449, -7.527, 0.0], [7.243, -2.509, 0.0], [0.0, 0.0, 32.597]], "elements": ["Re", "Re", "Re", "Re", "Re", "Re", "Re", "B", "B", "B", "B", "B", "B", "B", "B", "B", "B", "B", "B", "B", "B", "Re", "Re", "Re", "Re", "Re", "Re", "Re", "B", "B", "B", "B", "B", "B", "B", "B", "B", "B", "B", "B", "B", "B", "Re", "Re", "Re", "Re", "Re", "Re", "Re", "B", "B", "B", "B", "B", "B", "B", "B", "B", "B", "B", "B", "B", "B", "Re", "Re", "Re", "Re", "Re", "Re", "Re", "B", "B", "B", "B", "B", "B", "B", "B", "B", "B", "B", "B", "B", "B", "Al", "Al", "Al", "Al", "Al", "Al", "Al", "Al", "Al", "Al", "Al", "Al", "Al", "Al", "Al", "Al", "Al", "Al", "Al", "Al", "Al", "Al", "Al", "Al", "Al", "Al", "Al", "Al"], "positions_angstrom": [[5.794, -6.691, 5.5], [2.897, -6.691, 5.5], [4.346, -4.182, 5.5], [1.448, -4.182, 5.5], [2.897, -1.673, 5.5], [7.243, -4.182, 5.5], [7.243, -9.2, 5.5], [4.346, -5.854, 6.897], [1.449, -5.854, 6.897], [2.897, -3.345, 6.897], [7.243, -5.854, 6.897], [1.449, -0.836, 6.897], [5.794, -3.345, 6.897], [5.794, -8.364, 6.897], [5.794, -6.691, 7.626], [2.897, -6.691, 7.626], [4.346, -4.182, 7.626], [1.448, -4.182, 7.626], [2.897, -1.673, 7.626], [7.243, -4.182, 7.626], [7.243, -9.2, 7.626], [4.346, -5.854, 9.138], [1.449, -5.854, 9.138], [2.897, -3.345, 9.138], [7.243, -5.854, 9.138], [1.449, -0.836, 9.138], [5.794, -3.345, 9.138], [5.794, -8.364, 9.138], [5.794, -6.691, 10.646], [2.897, -6.691, 10.646], [4.346, -4.182, 10.646], [1.449, -4.182, 10.646], [2.897, -1.673, 10.646], [7.243, -4.182, 10.646], [7.243, -9.2, 10.646], [4.346, -5.854, 11.371], [1.449, -5.854, 11.371], [2.897, -3.345, 11.371], [7.243, -5.854, 11.371], [1.449, -0.836, 11.371], [5.794, -3.345, 11.371], [5.794, -8.364, 11.371], [5.795, -6.688, 12.865], [2.898, -6.689, 12.864], [4.348, -4.183, 12.866], [1.446, -4.181, 12.865], [2.897, -1.672, 12.865], [7.24, -4.183, 12.866], [7.244, -9.202, 12.864], [4.347, -5.852, 14.374], [1.449, -5.854, 14.365], [2.896, -3.346, 14.371], [7.241, -5.854, 14.374], [1.448, -0.835, 14.37], [5.795, -3.347, 14.374], [5.796, -8.364, 14.37], [5.795, -6.683, 15.067], [2.896, -6.686, 15.074], [4.351, -4.186, 15.067], [1.446, -4.184, 15.075], [2.897, -1.672, 15.072], [7.236, -4.184, 15.067], [7.247, -9.201, 15.074], [4.338, -5.862, 16.581], [1.448, -5.854, 16.559], [2.906, -3.356, 16.575], [7.254, -5.857, 16.582], [1.436, -0.836, 16.574], [5.791, -3.334, 16.583], [5.799, -8.351, 16.574], [4.353, -7.528, 18.234], [1.46, -7.529, 18.329], [2.895, -5.008, 18.33], [7.237, -7.534, 18.327], [1.449, -2.502, 18.232], [5.796, -5.018, 18.583], [4.342, -2.512, 18.232], [2.905, -6.688, 18.263], [7.242, -9.206, 18.264], [1.443, -4.176, 18.265], [5.812, -6.66, 18.155], [7.208, -4.181, 18.154], [4.363, -4.212, 18.156], [2.897, -1.672, 18.247], [10.14, -15.892, 20.068], [8.344, -11.287, 20.318], [7.792, -14.124, 20.317], [5.994, -9.443, 20.352], [12.849, -14.74, 20.319], [10.984, -10.165, 20.354], [10.557, -13.013, 20.352], [11.151, -14.607, 22.543], [9.308, -9.878, 22.542], [8.892, -12.794, 22.581], [8.528, -15.658, 22.542], [6.64, -10.997, 22.585], [13.456, -16.35, 22.583], [11.596, -11.707, 22.611], [12.21, -13.26, 24.863], [11.796, -16.127, 24.863], [9.934, -11.468, 24.863], [9.52, -14.335, 24.863], [7.657, -9.676, 24.863], [7.243, -12.543, 24.863], [5.381, -7.883, 24.863], [10.141, -15.888, 27.166], [8.278, -11.229, 27.166], [7.864, -14.096, 27.166], [6.002, -9.436, 27.166], [12.831, -14.813, 27.166], [10.968, -10.153, 27.166], [10.555, -13.021, 27.166]]}, "notes_on_the_results": {"warnings": ["The ceramic's top, from which the height is taken, is at its highest B, and 0.34 Å above the bare face's. Of the atoms in its outer 1 Å, 1 of 14 B has risen by 0.34 Å. The rest have kept their heights within 0.1 Å.", "To fit the cell, the film's area is enlarged by over 5%. The metal's surface energy is that strained film's. The comparison with measurements used unstrained ones, so it doesn't test this one.", "The work to part, the contact angle and any cap on the work of adhesion are the strained film's too. A thick film or a drop would shed the strain, and its values would need a less strained cell."]}, "run_times": ["search of a film's placings with PET-MAD (112 atoms): 61 s on 16 vCPUs (AMD EPYC).", "r²SCAN+rVV10 relaxation of a slab, 5 runs (28 to 112 atoms): 37 to 384 s each on 16 vCPUs (AMD EPYC, Intel Xeon).", "r²SCAN+rVV10 relaxation of a metal's crystal and slab, 2 runs (8 atoms): 14 to 27 s each on 16 vCPUs (AMD EPYC, Intel Xeon)."]}